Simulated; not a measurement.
{"material": "amorphous Co₇₅P₁₃Fe₁₂", "nominal_atomic_percent": {"Co": 75.0, "Fe": 12.0, "P": 13.0}, "how_its_cells_were_made": "The learned potential PET-OMat-S 1.0 cooled 4 melts of about 100 atoms (starting temperature 1700 to 1900 K) at 18 to 20 K/ps, with its pressure corrected to DFT's, to 45% of their starting temperature, and then to 300 K in a few ps. VASP, in r²SCAN at one k-point, with collinear spin from a ferromagnetic start, then relaxed each glass's atoms and volume at 0 K. So fast a quench leaves more disorder than a real glass has, and the composition may really crystallise or unmix.", "cell": "Number 3 of 4. One cell's values scatter about the glass's.", "atoms_in_the_cell": {"Co": 75, "Fe": 12, "P": 13}, "structure": {"method": "A learned potential's quench, relaxed in r²SCAN by VASP.", "cubic_cell_side_angstrom": 10.354, "positions_angstrom": {"Co": [[3.29, 4.98, 2.42], [6.3, 8.11, 6.18], [8.89, 0.2, 8.43], [4.04, 0.59, 4.19], [9.6, 10.05, 5.93], [0.19, 5.59, 4.57], [7.15, 10.09, 0.11], [2.45, 9.52, 8.07], [9.8, 4.5, 2.43], [9.79, 4.69, 10.23], [9.21, 9.16, 1.69], [3.41, 3.79, 7.82], [1.5, 3.53, 3.76], [5.17, 8.75, 0.5], [8.96, 4.88, 6.39], [5.29, 5.39, 8.01], [1.48, 4.86, 8.86], [5.29, 0.89, 1.0], [5.38, 6.28, 1.65], [10.12, 1.91, 2.62], [10.28, 10.05, 3.63], [7.31, 0.04, 6.54], [0.88, 0.18, 9.44], [0.45, 8.14, 4.97], [3.56, 10.07, 2.02], [0.96, 6.32, 6.59], [7.28, 7.91, 1.53], [6.4, 9.12, 8.46], [2.0, 7.26, 8.69], [0.48, 1.33, 7.37], [1.4, 3.6, 1.25], [4.51, 6.46, 5.84], [8.15, 5.37, 4.06], [8.8, 7.16, 5.73], [5.85, 9.53, 2.65], [2.05, 1.32, 3.22], [2.27, 9.26, 3.81], [7.14, 2.2, 0.56], [4.41, 7.86, 8.16], [2.72, 8.94, 0.07], [2.68, 2.15, 5.82], [0.34, 1.68, 5.0], [9.35, 0.71, 0.37], [6.82, 4.4, 9.75], [7.85, 3.14, 2.79], [0.85, 3.67, 6.35], [2.75, 4.72, 5.4], [0.45, 8.42, 10.16], [8.65, 2.56, 9.09], [3.47, 7.74, 2.18], [4.94, 3.91, 5.98], [8.0, 9.19, 4.11], [9.68, 6.77, 1.05], [4.41, 8.44, 4.45], [1.06, 10.28, 1.51], [7.2, 3.43, 5.07], [2.37, 6.79, 4.23], [0.29, 8.73, 7.6], [9.25, 7.3, 3.27], [1.81, 6.29, 0.51], [7.75, 0.56, 2.29], [6.67, 1.37, 8.49], [5.86, 1.92, 3.1], [3.95, 3.0, 4.08], [4.26, 4.81, 10.33], [5.83, 1.67, 5.57], [2.72, 1.44, 8.19], [1.78, 10.3, 5.81], [5.76, 4.55, 3.48], [8.55, 8.33, 9.6], [7.49, 6.56, 7.89], [6.89, 3.65, 7.47], [4.39, 10.08, 6.65], [2.72, 1.13, 0.3], [6.06, 6.8, 9.8]], "Fe": [[4.5, 0.03, 9.22], [0.67, 2.48, 9.53], [6.7, 5.61, 5.92], [9.95, 6.49, 8.44], [7.63, 5.48, 1.79], [3.71, 2.67, 1.79], [8.22, 1.28, 4.47], [2.69, 8.11, 6.26], [8.69, 2.21, 6.7], [6.67, 7.2, 3.84], [4.96, 2.57, 9.63], [1.06, 8.04, 2.23]], "P": [[3.87, 6.98, 0.02], [2.76, 3.24, 9.87], [9.9, 4.03, 8.1], [8.16, 6.17, 9.97], [4.72, 2.0, 7.38], [4.47, 6.34, 3.69], [8.34, 8.58, 7.36], [9.2, 2.92, 0.94], [5.99, 9.95, 4.83], [9.49, 3.51, 4.46], [1.23, 5.69, 2.56], [3.07, 5.89, 7.35], [5.79, 3.82, 1.39]]}}, "density": {"method": "The volume that VASP's r²SCAN gave after the learned potential's quench.", "known_error": "Against 31 measured amorphous metals it was 3% high on average, and its root-mean-square error in a change was 9%.", "g_per_cm3": 8.22}}